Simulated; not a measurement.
{"formula": "V3Te4Se2", "space_group": "C2/m", "property": "Bader charges", "method": {"name": "r²SCAN+rVV10, with Bader's analysis of the density", "program": "our DFT code", "known_error": "In our tests on over 100 crystals, our DFT code's and VASP's mean charges of an element differed by 0.01 e in the median, and by about 0.3 e at most, in perchlorates, where our DFT code's match a calculation with all the electrons."}, "notes": ["Sites are numbered by element in the order of the structure's list, and are given only where an element's atoms differ by 0.05 e or more.", "A Bader charge is not an oxidation state: in a salt it's usually smaller, and in an alloy it also counts how the atoms share the space.", "Our own script averages the atoms' charges, and gives any maximum of the density on a bond between two like atoms of a non-metal or metalloid to those atoms.", "Electrons between the atoms, as in an electride, count as an atom's unless the density has a maximum there.", "The values leave out spin–orbit coupling.", "The remaining notes are on the crystal's structure and ground state.", "Without a U, r²SCAN+rVV10 can turn an insulating sulfide or selenide with moments into a metal, as r²SCAN did GaV₄S₈ in our tests, though most such metals had no gap in HSE06 either.", "r²SCAN+rVV10 can give a metal moments that are too large, or that the real one lacks, and can choose the wrong order.", "r²SCAN's large moments on V made several metals' volumes over 5% too large in our tests."], "caution": "The crystal's structure or ground state is in some doubt; see the notes after the results.", "values": {"mean_charges_e": {"V": 1.21, "Te": -0.49, "Se": -0.83}, "charges_of_unlike_sites_e": {"Te1": -0.41, "Te2": -0.57}, "mean_basin_volumes_Å3": {"V": 11.0, "Te": 32.3, "Se": 28.8}}, "structure": {"cell": {"a": 14.376, "b": 3.684, "c": 8.616, "beta": 105.41}, "sites": [["V", "2a", 0, 0, 0], ["V", "4i", 0.3606, 0, 0.7036], ["Te", "4i", 0.2913, 0, 0.3713], ["Te", "4i", 0.3598, 0, 0.0028], ["Se", "4i", 0.027, 0, 0.3031]], "relaxed_in": "r²SCAN+rVV10", "starting_structure": "a calculated one, made by putting other elements into a structure from the Materials Project or the Crystallography Open Database and relaxing it with the learned potential PET-OMat"}, "ground_state": {"method": "r²SCAN+rVV10", "program": "our DFT code", "energy_above_hull_meV_per_atom": 95, "magnetic_order": "ferromagnetic", "kind_of_order_is_decided_in_this_method": false}, "notes_on_the_results": {"notes": ["The remaining notes are on the crystal's structure and ground state.", "The magnetic order is undecided, since the lowest states are too close to rank with confidence."]}, "run_times": {"this_property": ["Our DFT code, r²SCAN+rVV10 single point with Bader charges (9 atoms, 480 k-points, spin-polarised): 58 s on 16 vCPUs (AMD EPYC)."]}}